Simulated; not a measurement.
{"formula": "Mn3NiP4", "space_group": "Pm", "property": "magnetic moments under pressure", "method": {"name": "r²SCAN, from cells of slightly less and more volume with the shape and atoms relaxed, at 0 K", "program": "dft", "known_error": "In our tests of r²SCAN on three strongly magnetic metals, the net moment's fall with pressure was within 12% of the measured one in two of them, but three times too small in YFe₂, and in 29 crystals whose d ln m/d ln V was 1 or more, another meta-GGA found no magnetic order in half, and typically differed by a factor of two in the rest."}, "notes": ["r²SCAN can give V, Cr or Mn moments that are too large, or that the real metal lacks, and may then make it far too soft. In one test, on ten metals in which a third or more of the atoms were of those elements and had at least 1 μB, three bulk moduli were 24 to 43% below the measured ones, and the rest within 18%.", "The remaining notes are on the crystal's structure and ground state.", "r²SCAN can give a metal moments that are too large, or that the real one lacks, and can choose the wrong order."], "caution": "The crystal's structure or ground state is in some doubt; see the notes after the results.", "structure": {"cell": {"a": 5.175, "b": 3.249, "c": 5.796, "beta": 90.02}, "sites": [["Mn", "1a", 0, 0, 0], ["Mn", "1a", 0.5006, 0, 0.0924], ["Mn", "1b", 0.5094, 0.5, 0.4856], ["Ni", "1b", 0.0092, 0.5, 0.5972], ["P", "1a", 0.3139, 0, 0.715], ["P", "1a", 0.8068, 0, 0.3716], ["P", "1b", 0.2014, 0.5, 0.2215], ["P", "1b", 0.689, 0.5, 0.8619]], "relaxed_in": "r²SCAN", "starting_structure": "a guess, made by putting other elements into another crystal's structure, and relaxing or resizing it with learned potentials"}, "values": {"log_moment_slope_with_log_volume": 2.95, "hydrostatic_bulk_modulus_GPa": 113}, "ground_state": {"method": "r²SCAN", "program": "dft", "energy_above_hull_meV_per_atom": 20, "magnetic_order": "antiferromagnetic", "kind_of_order_is_decided_in_this_method": false}, "notes_on_the_results": {"notes": ["With 2% less and more volume (steps of 0.02 in ln V), and the shape and atoms relaxed, in the same magnetic order, the pressure changes by +2.46 and −2.05 GPa, which is a bulk modulus of 113 GPa. Each 1% of volume changes a by 0.32%, b by 0.40% and c by 0.28%, and the angles too.", "The integral of the spin density's size, which is 0.90 μB per atom, changes by −5.63% when squeezed and by +6.16% when stretched, so d ln m/d ln V is 2.95.", "The remaining notes are on the crystal's structure and ground state.", "The magnetic order is undecided, since the lowest states are too close to rank with confidence."]}, "run_times": {"this_property": ["r²SCAN relaxation in a fixed cell, 9 runs (16 atoms, 462 k-points, spin-polarised): from 30 s (2 steps) to 79 s (4 steps) on 16 vCPUs (AMD EPYC), summing to 9.1 min."]}}